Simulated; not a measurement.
{"formula": "Y4MgAg2Au", "space_group": "R-3m", "property": "Bader charges", "method": {"name": "r²SCAN, with Bader's analysis of the density", "program": "our DFT code", "known_error": "In our tests on over 100 crystals, our DFT code's and VASP's mean charges of an element differed by 0.01 e in the median, and by about 0.3 e at most, in perchlorates, where our DFT code's match a calculation with all the electrons."}, "notes": ["Sites are numbered by element in the order of the structure's list, and are given only where an element's atoms differ by 0.05 e or more.", "A Bader charge is not an oxidation state: in a salt it's usually smaller, and in an alloy it also counts how the atoms share the space.", "Our own script averages the atoms' charges, and gives any maximum of the density on a bond between two like atoms of a non-metal or metalloid to those atoms.", "Electrons between the atoms, as in an electride, count as an atom's unless the density has a maximum there.", "The values leave out spin–orbit coupling."], "values": {"mean_charges_e": {"Y": 1.51, "Mg": 0.32, "Ag": -2.07, "Au": -2.2}, "charges_of_unlike_sites_e": {"Y1": 1.54, "Y2": 1.48}, "mean_basin_volumes_Å3": {"Y": 18.0, "Mg": 17.5, "Ag": 35.5, "Au": 34.9}}, "structure": {"cell": {"a": 5.156, "c": 25.473}, "sites": [["Y", "6c", 0, 0, 0.1302], ["Y", "6c", 0, 0, 0.3821], ["Mg", "3a", 0, 0, 0], ["Ag", "6c", 0, 0, 0.2611], ["Au", "3b", 0, 0, 0.5]], "relaxed_in": "r²SCAN", "starting_structure": "a calculated one from the Alexandria database"}, "ground_state": {"method": "r²SCAN", "program": "our DFT code", "energy_above_hull_meV_per_atom": 32, "magnetic_order": "none"}, "run_times": {"this_property": ["Our DFT code, r²SCAN single point with Bader charges (8 atoms, 500 k-points): 21 s on 4 vCPUs (AMD EPYC)."]}}